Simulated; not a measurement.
{"formula": "Fr2ZrW3O12", "space_group": "C2", "property": "point defect", "of": {"defect": "Pm on Zr's site"}, "method": {"name": "r²SCAN supercell at one k-point, searched from several starting structures in PBEsol, corrected for its size, and set against HSE06's band edges, with the 4f electrons of Pm held in the core, as many as Pm³⁺ has", "program": "VASP 6.6.1, with our DFT code for the band edges and the permittivity, and pydefect 0.10.1 for the correction", "known_error": "This sort of defect wasn't checked systematically, but donors' levels deeper than 0.1 eV were 0.4 eV from measured ones on average, and anion vacancies' 0.6 eV; any level at which the 4f shell of Pm gains or loses an electron is missing, and so is any charge that needs one; formation energies were 0.5 eV off for Schottky and Frenkel pairs, nearly all in halides, and a like calculation of neutral oxygen vacancies was 0.8 eV off."}, "notes": ["Charges from +3 to −1 were calculated, in a supercell of 72 atoms whose images lie 10.5 Å apart. There, at one mean-value k-point, away from Γ, VASP relaxed 14 defect structures with PBEsol, and then, with r²SCAN, the best at each charge that the defect held. A relaxation stops, often at its first step in the second functional, once it is predicted to gain under 4 meV more in the first or 8 meV in the second, and that gain is counted. One that runs out of steps may have up to 50 meV left. The size correction (after Kumagai and Oba) uses a static permittivity of 19 to 26 by axis.", "The 4f electrons of Pm are held in the core, so any band edge, level or trapping that they would bring is left out.", "This Pm has no valence electron left to give once the defect's charge is −1, so at +1 the further holes are on the host's atoms. Only the nearest neighbours are listed, so longer bonds may be left out. In such a compound of W, HSE06's gap may be too wide as well as too narrow, and the levels' depths err with it. The edges' error also passes into the formation energies of charged states, and of those with a shallow or localised carrier.", "The remaining notes are on the crystal's structure and ground state.", "Nearly all the compounds of Fr from which the hull is built are copies of like elements' compounds, so a missing competing phase is likelier than usual.", "In a wide-gap oxide of Ti, V, Nb, Ta, Mo or W, the gap in r²SCAN is typically 0 to 15% below the measured edge of absorption, by our tests."], "structure": {"cell": {"a": 12.809, "b": 7.478, "c": 7.409, "beta": 124.93}, "sites": [["Fr", "4c", 0.1274, 0, 0.3775], ["Zr", "2a", 0, 0.5262, 0], ["W", "2b", 0, 0.4798, 0.5], ["W", "4c", 0.247, 0.735, 0.9796], ["O", "4c", 0.0617, 0.5257, 0.3288], ["O", "4c", 0.1214, 0.3238, 0.689], ["O", "4c", 0.1275, 0.6922, 0.6924], ["O", "4c", 0.1316, 0.3288, 0.0577], ["O", "4c", 0.1354, 0.718, 0.0659], ["O", "4c", 0.1901, 0.0125, 0.9399]], "relaxed_in": "r²SCAN", "starting_structure": "a guess, made by putting other elements into another crystal's structure, with its cell estimated from like compounds, by learned potentials and a fit to DFT's volumes"}, "values": {"host_band_gap_eV": 4.39, "stable_charges": [2, 1, -1], "transition_levels": [{"charges": "+2/+1", "above_valence_band_eV": 1.26, "below_conduction_band_eV": 3.13}, {"charges": "+1/-1", "above_valence_band_eV": 1.3, "below_conduction_band_eV": 3.08}], "formation_energy_with_fermi_level_at_valence_band_top_eV": {"+2": -0.32, "+1": 0.94, "-1": 3.54}, "formation_energy_with_fermi_level_in_mid_gap_eV": 1.35, "growth_for_these_energies": {"favours_the_defect": "most", "chemical_potentials_from_elements_at_0_K_eV": {"Pm": -8.21, "Zr": -9.29}, "in_equilibrium_with": ["O₂ gas at 1000 K and 1 bar", "solid Fr₆W₁₁O₃₆ (structure by analogy)", "solid Fr₂WO₄ (structure by analogy)", "solid FrPmW₂O₈ (structure by analogy)"]}, "unpaired_electrons_outside_4f_shells": {"+2": 1, "+1": 0, "-1": 0}}, "ground_state": {"method": "r²SCAN", "program": "our DFT code", "energy_above_hull_meV_per_atom": 0, "magnetic_order": "none"}, "notes_on_the_results": {"notes": ["Aligned by the mean electrostatic potential, HSE06's valence-band top lies 0.71 eV below r²SCAN's, and its conduction-band bottom 0.38 eV above r²SCAN's, whose gap is 3.29 eV with the supercell's settings. These values leave out spin–orbit coupling, which narrows the ground state's gap by 0.05 eV. Unless it is said below, a deep level stays put while those edges move, so its depth changes by that edge's shift.", "The level (+1/−1) takes more than one electron at once (negative U), and there the charge 0 lies 0.20 eV higher with its hole self-trapped (and its self-interaction taken out).", "At a charge of −1, it has 6 O at 2.28 Å, where Zr had 6 O at 2.09 Å. At a charge of +1, it has 6 O at 2.23 to 2.40 Å, where Zr had 6 O at 2.09 Å, and lies 0.3 Å off the site, and 4 O atoms have moved 0.7 to 0.9 Å off their sites, and two O have formed a bond of 1.48 Å. At a charge of +2, with one unpaired electron and 81% of the atoms' spin on two O, it has 7 O at 2.21 to 2.57 Å, where Zr had 6 O at 2.09 Å, and lies 0.5 Å off the site, and 4 O atoms have moved 0.7 to 0.9 Å off their sites, and two O have formed a bond of 1.34 Å.", "The following capture's numbers are only for information, and aren't settled, since one of its two states is never stable. At a charge of 0 the defect can capture an electron from the conduction-band bottom, which frees 3.28 eV. The atoms then move, by 7.3 amu^½ Å in mass-weighted distance, and give 1.72 eV to phonons, so the emission peaks at 1.56 eV. Of that relaxation, 0.38 eV is the correction for the cell's size, mostly for the ions' polarisation beyond it. The motion and its forces are only those within the cell. By the forces that set off that motion, the phonons' mean energy is 48 meV, and so the Huang–Rhys factor is 36. That makes the band 0.68 eV wide at half its height in the cold, and 0.79 eV at 300 K. The two states' parabolas cross 0.36 eV up, which is the classical barrier to capture without light. Any error in HSE06's gap passes into these energies. This capture is at the level (0/−1), 1.10 eV above the valence-band top and 3.28 eV below the conduction-band bottom. That isn't among the levels above, since the state at a charge of 0 misses being stable by 0.20 eV where it comes nearest. In that state the hole traps itself. 68% of its orbital is on one O, with 20% in all on two more O nearby. The first O's 2 bonds to W, of 1.81 to 2.10 Å, lengthen by between 0.07 and 0.19 Å, and its 3 bonds to Fr, of 3.32 to 3.88 Å, change by between −0.23 and +0.29 Å. The O moves 0.25 Å relative to those neighbours. Farther out, one O at 2.68 Å moves most, by 0.53 Å.", "With the Fermi level at the valence-band top, the formation energy is 2.44 eV at a charge of 0. By these runs that charge is never stable.", "O₂ is taken as no richer than at 1000 K and 1 bar, and all else is at 0 K. With the Fermi level less than 0.16 eV above the valence-band top, or less than 0.84 eV below the conduction-band bottom, its energy is below zero, so it would form until it had pushed the Fermi level back."]}, "run_times": {"this_property": ["Our DFT code, r²SCAN single point (18 atoms, 3×3×3 k-mesh): 34 s on 4 vCPUs (Intel Xeon).", "Our DFT code, HSE06 single point with band energies (18 atoms, 16 k-points, bands at 2 k-points): 1.7 min on 16 vCPUs (Intel Xeon).", "Our DFT code, r²SCAN single point with band energies (18 atoms, 4×4×4 k-mesh, bands at 4 k-points): 93 s on 4 vCPUs (Intel Xeon).", "Our DFT code, r²SCAN DFPT Γ-point phonons, permittivity and Born charges with their ground state (18 atoms, 3×3×3 k-mesh, 4×4×4 k-mesh for the field's response in a reduced basis): 8.2 min on 16 vCPUs (AMD EPYC).", "pydefect, finite-size charge corrections, 23 runs: 1 to 3 s each on 4 vCPUs (AMD EPYC), summing to 49 s.", "Its runs, timed or not, include those on the perfect crystal, and any on an element, but not those behind its hull of competing phases."]}}